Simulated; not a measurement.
{"formula": "BiTaO4", "space_group": "Pnna", "property": "large polarons", "method": {"name": "r²SCAN, by Fröhlich's model and Feynman's solution of it, from the band masses, the Born charges and the vibrations at Γ", "program": "dft", "known_error": "In our tests on six simple semiconductors and halides, the electrons' coupling lay within 20% of the value that follows from measurements in five (listed by Devreese, arXiv:cond-mat/0004497) and was half of it in CuCl (whose measured phonon we took from memory), and holes, edges of d or f bands and compounds of Pb, Bi or Po weren't tested."}, "notes": ["Spin–orbit coupling is left out. Where an edge is made of the levels of Bi or Ta, other than s levels, it can change that carrier's mass severalfold, and the other values change with the mass.", "Masses are in electron masses, at the polar phonons' energy from each band edge, and α is the Fröhlich coupling. The model leaves out short-range forces, which can trap a carrier whatever its α.", "Here k is in the reciprocal vectors of the cell that is given.", "The remaining notes are on the crystal's structure and ground state.", "With spin–orbit coupling a gap in r²SCAN is usually too narrow, so it needn't be nearer the real one than the gap without."], "structure": {"cell": {"a": 5.66, "b": 11.8, "c": 4.984}, "sites": [["Bi", "4c", 0.25, 0, 0.2209], ["Ta", "4d", 0.6363, 0.25, 0.25], ["O", "8e", 0.0848, 0.0977, 0.9123], ["O", "8e", 0.1435, 0.6959, 0.0059]], "relaxed_in": "r²SCAN", "starting_structure": "a measured one from the Crystallography Open Database"}, "values": {"electron_frohlich_coupling": 2.56, "electron_polaron_binding_meV": 171, "electron_polaron_mass_m_e": 2.0, "hole_frohlich_coupling": 4.4, "hole_polaron_binding_meV": 300, "hole_polaron_mass_m_e": 10, "mean_longitudinal_polar_phonon_meV": 64}, "ground_state": {"method": "r²SCAN", "program": "dft", "energy_above_hull_meV_per_atom": 0, "magnetic_order": "none"}, "notes_on_the_results": {"notes": ["ε∞ is 5.35 and ε₀ is 57.4, and 1/ε∞ − 1/ε₀, as a mean over directions, is 0.166. The longitudinal polar modes that screen most lie between 27 and 95 meV. One mean stands for them only roughly.", "Electrons, at a point near k = (0.19, 0, 0): the conductivity mass is 1.1, and α uses ⟨√m⟩² = 1.0. Summed over the polar modes, α is 2.56, and with a mean phonon of 64 meV the length √(ħ/2mω) is 7.6 Å. The polaron is bound by 171 meV, and its mass is 2.0. At 0.21 Å⁻¹ from this edge the band is still within 0.03 eV of it, where even the heaviest fitted mass would put it 0.10 eV away. So the band is flatter along that way than the model takes it to be, or has another valley there, and these carriers' values are rough. At Γ the conduction bands are within 0.04 eV of this edge, which a parabola with that conductivity mass wouldn't be, so the electrons' values are rough.", "Holes, at Γ: the conductivity mass is 3.1, and α uses ⟨√m⟩² = 2.9. Summed over the polar modes, α is 4.40, and with a mean phonon of 64 meV the length √(ħ/2mω) is 4.5 Å. The polaron is bound by 300 meV, and its mass is 10. By direction and band, the masses run from about 1.9 to 6.3 or more, so one mass stands for them only roughly. So heavy a carrier, with so short a length, may really be a small polaron, which this model doesn't describe. The band is no ellipsoid, and by a rough estimate its warping could change the polaron's mass by a tenth to a fifth.", "Each band within 0.12 eV of an edge is calculated out to 0.4 Å⁻¹ from it, and interpolated smoothly between the calculated directions. The conductivity mass is from the carriers' mean squared speed in those bands, by Boltzmann's weights. Their kT is set to two fifths of the phonons' energy, so that a parabolic band's current would be carried at that energy.", "For the coupling and the range of masses, a band is taken as a parabola in each direction, which understates α and the polaron's mass where it flattens further out. Where it doesn't reach the phonons' energy, the parabola is fitted where it comes nearest to that, and is rough. In the coupling, a split-off band counts by its Boltzmann factor at 300 K, or is left out if it's over 0.04 eV away and flat in some direction. A polaron's mass is the conductivity mass times the factor that Feynman's whole solution gives for the ellipsoid that best fits its band.", "The remaining notes are on the crystal's structure and ground state.", "Without spin–orbit coupling, a wide gap in r²SCAN of an oxide of Bi is typically within about 10% of the measured edge of absorption."]}, "run_times": {"this_property": ["r²SCAN DFPT Γ-point phonons, permittivity and Born charges with their ground state (24 atoms, 24 k-points, 6×6×6 k-mesh for the field's response in a reduced basis): 4.3 min on 16 vCPUs (AMD EPYC).", "r²SCAN single point with band energies, 2 runs (24 atoms, 24 k-points): 21 s (bands at 56 k-points) and 22 s (bands at 98 k-points) on 16 vCPUs (Intel Xeon).", "Together these used 81 vCPU-minutes."]}}